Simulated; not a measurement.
{"property": "binding of a point defect to a dislocation", "host": "GaN", "host_structure": "wurtzite", "dislocation": "perfect basal screw dislocation", "burgers_vector": "1/3⟨11-20⟩, 3.18 Å long", "line": "⟨11-20⟩", "form": "shuffle set, in the middle of a six-membered ring (rings as seen along the line)", "defect": "Co in place of Ga", "series": ["Substitutes for Ga, and its vacancy, at the perfect basal screw dislocation (shuffle set) in GaN, by defect", "Co in place of Ga at the dislocations of GaN, by dislocation"], "definition": "The defect's energy in the perfect crystal less that at its best place found at the core, each over the same cell without it, so that a positive value means attraction. The defect is defined by the atoms added and removed, and may take any shape. The main value has the Fermi level at the middle of each method's own gap, and on each side the charge that HSE06 makes stable there, among those found. The cores' own bands keep their filling.", "cell": "A periodic cell of 576 atoms, 12.7 Å long along the line, has two straight dislocations of opposite sign. Each lies 16 Å from the nearest other, and the cell was strained to cancel its mean stress, except along the line. They were begun undissociated, and the cell is too small for widely split partials. One dislocation takes the defect.", "method": "Plane-wave PAW DFT in our DFT code, at 0 K, with no vibrations or spin–orbit coupling. Every run has a cutoff of 330 eV (the middle of its fade, and below the program's default for many elements) and Gaussian smearing of 0.01 eV. r²SCAN relaxed the structures, at its own lattice. The values in HSE06 and a dielectric-dependent r²SCAN hybrid (18.4% exact exchange, which is 1/ε∞ in r²SCAN) are single points on those. Each supercell's energy follows our DFT code's search for lower electronic states, magnetic ones included. The reference is a perfect supercell of 576 atoms with the same length along the line. Forces are under 0.02 eV/Å, at the k-point (¼, ¼, ¼). Charged cells have Kumagai and Oba's correction, with r²SCAN's static permittivity (a mean of 9.9), and the two cells are aligned by the potential at the atoms farthest from the cores. A charge counts only where our own test finds its carriers bound to the defect, and not spread through the cell or along a core. A carrier that only a hybrid's own relaxation would trap is missed.", "search": "At the core the learned potential PET-OMat made 57 relaxations, from unlike sites and from random leaps. At each charge of the main search another learned potential relaxed 34 starts. DFT relaxed 18 structures: the lowest of those and some sites picked for their strain or bonding, and at other charges its own lowest and some with a bond opened. The perfect crystal was searched likewise, with 5 in DFT.", "known_errors": "This kind of calculation missed its small check against measurements. In Si, r²SCAN binds neutral O 44% and neutral B 90% more strongly than measured, and neutral Au 53% more weakly, though measurements average over sites. A weaker check of sites, mostly against images of nitride alloys, passed with 9 of 10: in eight cases in GaN, AlN and diamond (four from one experiment) r²SCAN puts the solute on the observed side of the core, as its size alone would, and in GaN it picks the dislocation that gathers more Al, but not the one that gathers more Mg. Binding energies in other hosts, and the charge levels, are unchecked. In 15 repeats, a cell with 1.8 times the atoms changed r²SCAN's binding by 0.025 eV (3%) on average, and by up to 0.08 eV (20%) for a charged dopant in GaAs. In 5, a longer line changed it by 0.016 eV (1%) on average. In 29 random cases, two searches from different seeds, one twice as wide and neither with exchanges of atoms, gave main values within 0.05 eV in 25. For a vacancy and an interstitial in SiC they differed by 0.6 and 0.7 eV (19 and 66%). In 6 cases the energy at some charge differed by over 0.1 eV, so the other charges and the levels are less sure. On 67 bindings in 14 semiconductors, r²SCAN in VASP differed by 0.024 eV (2%) on average, and at most by 0.18 eV (43%), for Cu in InP. That leaves out five in which VASP ended in another spin state, and those in which it gave no value. In 58 tests of r²SCAN, PBEsol and RPBE on small cells, these settings gave forces within 0.5% of those at 600 eV with the default cores.", "charge": {"at_the_core": -1, "in_the_perfect_crystal": -1}, "binding_energy_eV": {"r²SCAN": 0.69, "HSE06": 0.67, "dielectric-dependent r²SCAN hybrid": 0.71}, "agreement": "All find attraction. They span 0.04 eV, or 6% of their mean size.", "by_charge": {"+2": {"r²SCAN at the core": "3 N at 1.70–1.80 Å, 2.0 μB, but not stable while the clean core is neutral, so the core itself may hold these carriers", "r²SCAN in the perfect crystal": "leaves holes in a band"}, "+1": {"r²SCAN at the core": "3 N at 1.75–1.87 Å, 3.0 μB", "r²SCAN in the perfect crystal": "4 N at 1.90–1.91 Å, 5.0 μB", "binding_eV": {"r²SCAN": 0.8, "HSE06": 1.09}}, "0": {"r²SCAN at the core": "4 N at 1.94–2.06 Å, 2.0 μB", "r²SCAN in the perfect crystal": "4 N at 1.94–1.96 Å, 4.0 μB", "binding_eV": {"r²SCAN": 0.66, "HSE06": 0.49}}, "−1": {"r²SCAN at the core": "4 N at 2.02–2.14 Å, 3.0 μB", "r²SCAN in the perfect crystal": "4 N at 2.01–2.02 Å, 3.0 μB", "binding_eV": {"r²SCAN": 0.69, "HSE06": 0.67}}, "−2": {"r²SCAN at the core": "leaves electrons in a band", "r²SCAN in the perfect crystal": "leaves electrons in a band"}}, "charge_levels": {"about": "Transitions between the charges that count, in eV above the perfect crystal's valence edge, so with no shallow, hydrogen-like ones. HSE06 has only the charges that r²SCAN makes stable in or near its gap, at the core or in the crystal. The core's are given only within the window in which the clean core stays neutral, as judged by the clean array's bands and by opening a bond to trap two carriers, with like trials of one. Here it's narrowed by a deeper trap, which separate runs found by relaxing a guest's charged form without the guest.", "r²SCAN": {"crystal's_gap": 2.37, "in_the_perfect_crystal": {"+1/0": 0.14, "0/−1": 1.26}, "window": [0.16, 2.15], "at_the_core": {"+1/0": 0.28, "0/−1": 1.23}, "binding_eV_with_the_Fermi_level_at_the_window's_ends": [0.79, 0.69]}, "HSE06": {"crystal's_gap": 3.21, "in_the_perfect_crystal": {"+1/0": 0.08, "0/−1": 1.48}, "window": [0.24, 2.98], "at_the_core": {"+1/0": 0.68, "0/−1": 1.3}, "binding_eV_with_the_Fermi_level_at_the_window's_ends": [0.93, 0.67]}}, "by_place": {"about": "r²SCAN's binding at each unlike place that it relaxed, with the charge 0 there and in the perfect crystal.", "columns": ["x from the core's middle (Å)", "y", "the clean site's volume (% over the crystal's)", "nearest atoms", "binding (eV)"], "rows": [[1.0, -0.8, 2.1, "4 N at 1.94–2.06 Å, with 2 μB, for 4 in the crystal", 0.66], [-0.8, 1.7, 2.1, "4 N at 1.91–2.10 Å", 0.45], [-1.7, -0.8, 0.2, "4 N at 1.88–2.11 Å", 0.41], [1.9, 1.7, -0.8, "4 N at 1.96–1.99 Å", 0.36], [-2.0, -0.6, 0.2, "3 N at 1.75–1.89 Å", 0.36], [7.5, -8.6, 0.0, "4 N at 1.95 Å", 0.01, "between the dislocations"]]}, "structures_in_r²SCAN": {"about": "Of the main states. Atoms are given in Å from the guest, with z along the line, and at the core y normal to (0001). The crystal's nearest neighbours are 1.95 Å apart. A Löwdin charge depends on its basis, and suits only a comparison of the two places.", "clean_core": {"period_ang": 3.18, "in_6.37_ang_of_line": {"rings_of_3_4_5_or_7_atoms": {}, "atoms_without_their_four_usual_neighbours": {}}, "shortest_and_longest_bonds_ang": {"Ga–N": [1.9, 2.14]}, "least_and_greatest_bond_angle_deg": [91, 130]}, "at_the_core": {"ang_from_the_core's_middle": 1.3, "clean_site's_Voronoi_volume_percent_over_the_crystal's": 2.1, "clean_site's_neighbours": {"N": 4}, "electron's_potential_energy_at_the_clean_site_over_the_far_atoms'_eV": -0.34, "nearest_atoms": "4 N at 2.02–2.14 Å", "ang_off_its_site": 0.01, "host_atoms_that_moved_over_0.3_bonds": 0, "Lowdin_charge_e": 1.25, "moment_added_to_the_cell_muB": 3.0, "guest's_Hirshfeld_moment_muB": 2.53, "charge_correction_eV": 0.09, "atoms": ["Co 0.00 0.00 0.00", "N 1.01 -0.64 1.63", "N 0.98 -0.69 -1.65", "N -0.06 1.98 0.81", "N -1.82 -0.66 -0.91", "Ga 0.89 2.52 -0.81", "Ga -2.75 0.02 0.59", "N -1.76 -0.64 2.37", "Ga 0.95 -2.55 1.42", "Ga 2.75 -0.02 -1.39", "N -0.07 1.92 -2.45", "Ga 0.01 0.00 3.17", "Ga -0.02 -0.03 -3.17", "Ga -1.82 -2.57 -0.63", "N 0.00 -3.23 -0.22", "Ga 0.96 -2.59 -1.77", "Ga 2.79 0.00 1.80", "N -2.85 1.93 -0.06", "Ga -1.83 2.58 1.41", "N 2.74 1.93 -1.02"]}, "in_the_perfect_crystal": {"nearest_atoms": "4 N at 2.01–2.02 Å", "ang_off_its_site": 0.0, "host_atoms_that_moved_over_0.3_bonds": 0, "Lowdin_charge_e": 1.22, "moment_added_to_the_cell_muB": 3.0, "guest's_Hirshfeld_moment_muB": 2.5, "charge_correction_eV": 0.09, "atoms": ["Co 0.00 0.00 0.00", "N -0.95 -0.66 1.64", "N -0.95 -0.66 -1.64", "N 1.90 -0.66 0.00", "N 0.00 2.02 0.00", "Ga 1.84 -2.57 0.00", "Ga -0.92 -2.57 1.59", "Ga -0.92 -2.57 -1.59", "Ga 1.82 2.59 0.00", "Ga -0.91 2.59 1.58", "Ga -0.91 2.59 -1.58", "Ga -0.01 0.00 3.17", "Ga -0.01 0.00 -3.17", "Ga 2.75 0.00 1.58", "Ga 2.75 0.00 -1.58", "Ga -2.74 0.00 1.59", "Ga -2.74 0.00 -1.59", "N 0.00 -3.23 0.00"]}}, "run_times": ["r²SCAN relaxation of the host alone in the dipole's cell, with a search for lower electronic states, in our DFT code (576 atoms): 417 s on 32 vCPUs (AMD EPYC).", "a search of a defect's sites and shapes, with the learned potential PET-OMat, 2 runs (576 atoms): 135 to 502 s each on 16 vCPUs (AMD EPYC).", "r²SCAN relaxation of the defect in the dipole's cell, with a search for lower electronic states, in our DFT code, 18 runs (576 atoms): 72 to 205 s each on one H100.", "relaxations with a learned potential, and not DFT, 10 runs (576 atoms): 3 to 10 s each on one shared H100.", "r²SCAN relaxation of the host after the guest has left, in the dipole's cell, with a search for lower electronic states, in our DFT code, 2 runs (576 atoms): 34 to 36 s each on one H100.", "HSE06 single point of the defect in the dipole's cell, with a search for lower electronic states, in our DFT code, 5 runs (576 atoms): 174 to 258 s each on one H100.", "HSE06 single point of the host alone in the dipole's cell, with a search for lower electronic states, in our DFT code (576 atoms): 57 s on one H200.", "r²SCAN relaxation of carriers that the clean core traps, in the dipole's cell, with a search for lower electronic states, in our DFT code, 4 runs (576 atoms): 450 to 2,179 s each on 32 vCPUs (AMD EPYC, Intel Xeon).", "dielectric-dependent r²SCAN hybrid single point of the defect in the dipole's cell, with a search for lower electronic states, in our DFT code (576 atoms): 237 s on one H100.", "dielectric-dependent r²SCAN hybrid single point of the host alone in the dipole's cell, with a search for lower electronic states, in our DFT code (576 atoms): 71 s on one H200.", "r²SCAN relaxation of the host alone in the perfect supercell, with a search for lower electronic states, in our DFT code (576 atoms): 513 s on 32 vCPUs (AMD EPYC).", "r²SCAN relaxation of the defect in the perfect supercell, with a search for lower electronic states, in our DFT code, 5 runs (576 atoms): 53 to 145 s each on one H100.", "HSE06 single point of the defect in the perfect supercell, with a search for lower electronic states, in our DFT code, 3 runs (576 atoms): 80 to 952 s each on one H100.", "HSE06 single point of the host alone in the perfect supercell, with a search for lower electronic states, in our DFT code (576 atoms): 57 s on one H200.", "dielectric-dependent r²SCAN hybrid single point of the defect in the perfect supercell, with a search for lower electronic states, in our DFT code (576 atoms): 103 s on one H100.", "dielectric-dependent r²SCAN hybrid single point of the host alone in the perfect supercell, with a search for lower electronic states, in our DFT code (576 atoms): 70 s on one H200."]}